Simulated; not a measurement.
{"formula": "AgInTiTe3", "space_group": "P2_1/m", "property": "relaxed structure and formation energy", "method": {"name": "r²SCAN+rVV10", "program": "dft"}, "notes": ["A learned potential took the relaxation's first steps, and DFT finished it. No distortion of lower symmetry was looked for, except any that an order of spins or orbitals brings, so the crystal may be unstable against one.", "The values with spin–orbit coupling rest on a further run, with no atom moved. All the others leave it out.", "The hull is built from a list of measured and predicted phases of these elements, in the same method. Most of those were relaxed by a learned potential and then loosely by DFT, which in a few left the potential's cell as it was.", "In our tests the cohesive energies of 22 transition metals missed by 0.4 eV per atom on average, and a compound carries its elements' errors in proportion.", "A label such as Te1 counts that element's sites, in the structure's order.", "Our list of phases has no other structure of this formula, so none was compared.", "r²SCAN+rVV10 puts Cu's and Ag's filled d levels too high, so such a compound's gap is typically 0.6 to 1.1 eV too narrow, and can close."], "caution": "Some of these results are doubtful; see the notes after them.", "values": {"formation_energy_eV_per_atom": -0.474, "energy_above_hull_meV_per_atom": 88, "cohesive_energy_eV_per_atom": 3.51, "band_gap_eV": 0.0, "states_at_fermi_level_per_eV_per_atom": 0.1, "unenhanced_sommerfeld_coefficient_mJ_per_K2_per_mol_of_atoms": 0.23, "density_g_per_cm3": 6.66, "volume_Å3_per_atom": 27.14, "magnetic_order": "none", "formation_energy_with_spin_orbit_eV_per_atom": -0.467, "band_gap_with_spin_orbit_eV": 0.0, "states_at_fermi_level_with_spin_orbit_per_eV_per_atom": 0.1, "dimensions_of_bonding": 3, "is_polar": false, "nearest_neighbours_Å": {"Ag–Te": 2.72, "Ti–Te": 2.73, "In–Te": 3.28}, "neighbours": {"Ag": "4 Te (1 at 2.72, 2 at 2.83 and 1 at 2.91 Å), 2 Ag at 2.85 Å and 2 Ti at 3.19 Å [AgTe₄ tetrahedron, angles 91 to 120°]", "In": "8 Te at 3.28 to 3.91 Å and 2 Ag at 3.93 Å", "Ti": "6 Te at 2.73 to 2.87 Å and 2 Ag at 3.19 Å [TiTe₆ octahedron, angles 76 to 110°]", "Te1": "1 Ag at 2.72 Å, 2 Ti at 2.81 Å and 3 In (2 at 3.42 and 1 at 3.91 Å)", "Te2": "3 Ti (2 at 2.84 and 1 at 2.87 Å) and 2 In at 3.28 Å", "Te3": "1 Ti at 2.73 Å, 3 Ag (2 at 2.83 and 1 at 2.91 Å) and 3 In (2 at 3.44 and 1 at 3.66 Å)"}, "lowest_mixture_of_other_formulas": [{"formula": "TiTe2", "space_group": "P-3m1", "share_of_atoms": 0.5, "formation_energy_eV_per_atom": -0.83, "structure_is_from": "the Materials Project"}, {"formula": "InTe", "space_group": "R3m", "share_of_atoms": 0.333, "formation_energy_eV_per_atom": -0.439, "structure_is_by_analogy": true}, {"formula": "Ag", "share_of_atoms": 0.167}], "energy_above_that_mixture_meV_per_atom": 88}, "structure": {"cell": {"a": 8.389, "b": 4.023, "c": 10.199, "beta": 108.9}, "sites": [["Ag", "2e", 0.0719, 0.25, 0.1007], ["In", "2e", 0.2557, 0.25, 0.776], ["Ti", "2e", 0.7022, 0.25, 0.6718], ["Te", "2e", 0.0851, 0.25, 0.3705], ["Te", "2e", 0.55, 0.25, 0.3764], ["Te", "2e", 0.7138, 0.25, 0.9428]], "relaxed_in": "r²SCAN+rVV10", "before_relaxation": {"source": "a calculated one from the Alexandria database", "space_group": "P2_1/m", "cell": {"a": 8.521, "b": 4.048, "c": 10.372, "beta": 109.73}, "sites": [["Ag", "2e", 0.0725, 0.25, 0.1039], ["In", "2e", 0.2594, 0.25, 0.7728], ["Ti", "2e", 0.7049, 0.25, 0.6733], ["Te", "2e", 0.0871, 0.25, 0.3722], ["Te", "2e", 0.5465, 0.25, 0.3794], ["Te", "2e", 0.7153, 0.25, 0.9398]]}}, "notes_on_the_results": {"notes": ["The states at the Fermi level are averaged over about 0.1 eV. Its bands overlap so little that this average may be what gives it most of them, so they and the Sommerfeld coefficient are only rough.", "Through its 4 Te, Ag shares edges with 2 Ag, 3 In and 2 Ti, and corners with 2 Ag (Ag–Te–Ag 91°), 6 In and 1 Ti. Through its 8 Te, In shares faces with 2 In and 1 Ti, edges with 3 Ag, 4 In and 3 Ti, and corners with 6 Ag and 6 Ti. Through its 6 Te, Ti shares a face with 1 In, edges with 2 Ag, 3 In and 4 Ti, and corners with 1 Ag and 6 In.", "The formation energy is relative to fcc Ag, fcc In, ω-Ti (lower in r²SCAN+rVV10 than its usual form) and trigonal Te.", "No lower state came from starting with parallel or opposed spins.", "Any gap is under 0.05 eV, as the valence and conduction bands touch or nearly do. They are at most 0.01 eV apart.", "With spin–orbit coupling any gap is at most 0.01 eV."], "on_the_method": {"known_error": "On compounds with a large volume per atom in our tests, it missed measured formation enthalpies by 0.06 eV per atom and volumes by 1.7% on average. Its competing phases and elements may have used any of our builds. Put on one zero, their energies agreed within 0.13 meV per atom in nine of ten, but about one magnetic run in fifty ended in another state."}}, "run_times": {"relaxation_and_ground_state": ["The learned potential PET-MAD, first guess at the structure, which DFT may not use (12 atoms): 12 s on 4 vCPUs (Intel Xeon).", "r²SCAN+rVV10 single point (12 atoms, 30 k-points, spin-polarised): 30 s on 4 vCPUs (Intel Xeon).", "r²SCAN+rVV10 single point, 12 runs: from 4 s (12 atoms, 120 k-points, light settings) to 70 s (24 atoms, 60 k-points, spin-polarised, light settings) on 16 vCPUs, summing to 4.2 min.", "r²SCAN+rVV10 relaxation, 2 runs (12 atoms): 23 s (60 k-points, 9 steps) and 27 s (270 k-points, 4 steps) on 16 vCPUs (AMD EPYC).", "r²SCAN+rVV10 single point with band energies, 3 runs (12 atoms, 140 k-points): from 12 s (bands at 34 k-points) to 20 s (bands at 224 k-points) on 16 vCPUs (AMD EPYC), summing to 44 s.", "r²SCAN+rVV10 single point with density of states (12 atoms, 70 k-points, 560-point k-mesh for the density of states): 23 s on 16 vCPUs (AMD EPYC).", "r²SCAN+rVV10+SOC single point with density of states (12 atoms, 70 k-points, 560-point k-mesh for the density of states): 5.0 min on 16 vCPUs (AMD EPYC).", "r²SCAN+rVV10+SOC single point with band energies (12 atoms, 70 k-points, bands at 15 k-points): 19 s on 16 vCPUs (AMD EPYC).", "Together these used 3.1 vCPU-hours."]}}